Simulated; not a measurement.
{"series": "The residual resistivity of aluminides with Pd on sites of the other element, about 12 for each 100 of all the crystal's sites", "what_changes": "the host", "about": "These values are gathered from the members' own records, and the series may have further members that aren't given here. A pair of members is compared in the methods that have both. The methods disagree on it if two put it in opposite orders, each by more than any stated margin, and it's otherwise too close to tell if one is within that margin. Signs are counted likewise. A percentage is null where the mean size is within the margin. Agreement between methods doesn't show that they're right.", "quantities": [{"quantity": "the residual resistivity, in µΩ·cm", "methods_and_checks": ["The Kubo–Greenwood formula on plane-wave DFT in VASP, with our own extrapolation from an added scattering rate η to none, in three random supercells of about 200 sites, with their atoms at rest after relaxations by a learned potential and then PBEsol. The cells' scatter leaves a value unsure by several per cent or more, in all the methods alike, so close members' order is unsure. We didn't calculate whether a crystal would hold so much disorder. We compared about 680 of our results with about 3 defects for each 100 sites, in PBEsol, with the dilute limit by another method and program, which they needn't match exactly. In hosts with ample carriers, about 530 defects with no spin gave a median of 0.99 times that limit, with four fifths between 0.78 and 1.22 times, and all between 0.3 and 2.5. Another 70 weak scatterers, whose limit is under 5 µΩ·cm, gave 0.8 to 2.3 times, and 34 that were run with spin 0.2 to 1.9. In semimetals and other hosts with few carriers, 46 gave 0.1 to 3.3 times. That leaves out the cases that we call unresolved and ten whose guests lay in another place, and no larger amount was compared. The functionals share these errors, so their spread is no bound on them. This method narrowly passed its lab check on crystals. r²SCAN (or PBEsol, for three with moments) was off by a factor of 1.32 on average, where our limit for passing is 1.35, against the measured residual resistivities of 21 crystals with 2 to 26% of vacancies or solutes. It gave 0.6 to 1.3 times the measured value, but 3.5 times for one nitride whose perfect crystal is unstable. It put in the right order all ten pairs that differ only in amount, and whose measured values differ by over 20%. None had interstitials or exchanged atoms, and none was of NiAl, TiN, Ru, Mo, Rh or Ir."], "members": [{"member": "CuAl2 (θ phase), with 11.9 for each 100 of all its sites, which is 36% of its Cu sites", "r²SCAN": 9.9, "PBEsol": 9.2, "LDA": 9.0}, {"member": "RuAl (CsCl type), with 11.8 for each 100 of all its sites, which is 24% of its Ru sites", "r²SCAN": 23.4, "PBEsol": 23.7, "LDA": 23.7}], "agreement": {"margin": 2.0, "all methods": {"on_each_member's_sign": {"agree": 2, "disagree": 0}, "on_each_pair's_order": {"agree": 1, "disagree": 0}}, "PBEsol against r²SCAN": {"on_each_member's_sign": {"agree": 2, "disagree": 0}, "on_each_pair's_order": {"agree": 1, "disagree": 0}, "mean_difference": -0.2, "mean_absolute_difference_as_percent_of_the_mean_size": 3.0, "mean_absolute_difference_in_changes_between_members_as_percent_of_their_mean_size": 7.4}, "LDA against r²SCAN": {"on_each_member's_sign": {"agree": 2, "disagree": 0}, "on_each_pair's_order": {"agree": 1, "disagree": 0}, "mean_difference": -0.3, "mean_absolute_difference_as_percent_of_the_mean_size": 3.6, "mean_absolute_difference_in_changes_between_members_as_percent_of_their_mean_size": 8.9}}}]}